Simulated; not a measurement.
{"formula": "RbCoF3", "space_group": "Pm-3m", "property": "lattice thermal conductivity", "of": {"temperature_K": 300}, "method": {"name": "the phonons' Boltzmann equation with three-phonon, four-phonon and isotope scattering but none by spins, and wave-like tunnelling between branches, on forces from r²SCAN+U", "program": "The DFT code, phono3py 4.13 and FourPhonon 1.3, with our own scripts for the force constants", "known_error": "In our test of r²SCAN near 300 K on 44 crystals that are bonded in three dimensions, it lay typically 13% above single crystals' measured values and 50% above polycrystals', and one in ten was off by a factor of 2. None of those was a metal or a magnet, or held hydrogen."}, "notes": ["Those differ slightly, which adds to the error of any difference between the runs, and can by itself fail a check.", "The crystal is taken as perfectly ordered, and any mixing of its elements on one kind of site, as in a solid solution, would usually lower the conductivity, and greatly if their masses differ widely.", "The conductivity is a mean over directions, for the perfect lattice as it is at 0 K, whether or not that survives to this temperature.", "The strongest bonds set the cubic forces' share, which says little of a loosely held atom.", "The carriers' medians are weighted by the heat that each mode carries, and that of the free path needn't be the product of the other two. These medians follow whichever modes still carry the heat, so more scattering can raise them.", "Branches are counted from the lowest at each wavevector.", "The phonons' mesh has 2,197 wavevectors, and a listed mode's share of the heat is that of all its equivalent wavevectors together. The modes nearest Γ also stand for the longer waves that the mesh misses, so their shares, and those of the lowest frequencies, depend on the mesh.", "Tunnelling between branches is in the conductivity, and is left out of the shares of the heat and of the medians.", "The heat capacity and the diffusivity too are the vibrations' alone.", "Wavevectors q are in the reciprocal axes of the conventional cell.", "The remaining notes are on the crystal's structure and ground state.", "In our tests on five chlorides and bromides, the gap in r²SCAN with a U was up to 1.5 eV too narrow. We have tested no fluoride, whose gap may be several eV too narrow.", "r²SCAN+U can choose the wrong magnetic order, or give one to a crystal that really has none."], "caution": "Some of these results are doubtful; see the notes after them.", "structure": {"cell": {"a": 4.123}, "sites": [["Rb", "1a", 0, 0, 0], ["Co", "1b", 0.5, 0.5, 0.5], ["F", "3c", 0, 0.5, 0.5]], "relaxed_in": "r²SCAN+U (U = 2.3 eV on Co)", "starting_structure": "a calculated one from the Materials Cloud three-dimensional crystals database, as copied in the data set Massive Atomic Diversity"}, "values": {"conductivity_W_per_m_K": 4.0, "isotopically_pure_conductivity_W_per_m_K": 4.0, "conductivity_in_100_nm_grains_W_per_m_K": 3.4, "frequency_below_which_heat_is_carried_in_100_nm_grains_cm-1": {"50%": 129, "90%": 298}, "percent_of_heat_by_the_lowest_three_branches_in_100_nm_grains": 48, "lattice_thermal_diffusivity_mm2_per_s": 1.5, "isochoric_heat_capacity_MJ_per_m3_K": 2.66, "heat_carriers": {"median_free_path_nm": 5.2, "median_speed_km_per_s": 2.6, "median_lifetime_ps": 2.7, "percent_of_heat_capacity_that_carries_half_the_heat": 4.0}, "frequency_below_which_heat_is_carried_cm-1": {"50%": 87, "90%": 280}, "percent_of_heat_by_frequency_cm-1": {"0 to 50": 27, "50 to 100": 27, "100 to 150": 12, "150 to 200": 13, "200 to 250": 8, "250 to 300": 4, "300 to 350": 4, "over 350": 4}, "percent_of_heat_by_branch": {"1": 16, "2": 20, "3": 20, "4": 5, "5": 7, "6": 6, "7 to 15": 26}, "modes_that_carry_the_most_heat": [{"branch": 3, "at": "q = (1/13, 0, 0)", "equivalent_wavevectors": 6, "frequency_cm-1": 32, "speed_km_per_s": 5.0, "lifetime_ps": 22, "percent_of_heat": 4.4}, {"branch": 3, "at": "q = (1/13, 1/13, 0)", "equivalent_wavevectors": 12, "frequency_cm-1": 46, "speed_km_per_s": 4.9, "lifetime_ps": 13, "percent_of_heat": 4.3}, {"branch": 1, "at": "q = (1/13, 0, 0)", "equivalent_wavevectors": 6, "frequency_cm-1": 18, "speed_km_per_s": 2.9, "lifetime_ps": 44, "percent_of_heat": 3.1}, {"branch": 2, "at": "q = (1/13, 0, 0)", "equivalent_wavevectors": 6, "frequency_cm-1": 18, "speed_km_per_s": 2.9, "lifetime_ps": 44, "percent_of_heat": 3.1}, {"branch": 2, "at": "q = (1/13, 1/13, 0)", "equivalent_wavevectors": 12, "frequency_cm-1": 26, "speed_km_per_s": 2.9, "lifetime_ps": 24, "percent_of_heat": 2.8}, {"branch": 3, "at": "q = (2/13, 1/13, 0)", "equivalent_wavevectors": 24, "frequency_cm-1": 69, "speed_km_per_s": 4.2, "lifetime_ps": 6.2, "percent_of_heat": 2.4}, {"branch": 3, "at": "q = (1/13, 1/13, 1/13)", "equivalent_wavevectors": 8, "frequency_cm-1": 55, "speed_km_per_s": 4.7, "lifetime_ps": 10, "percent_of_heat": 1.9}, {"branch": 3, "at": "q = (2/13, 1/13, 1/13)", "equivalent_wavevectors": 24, "frequency_cm-1": 75, "speed_km_per_s": 4.0, "lifetime_ps": 5.3, "percent_of_heat": 1.8}], "heat_capacity_weighted_anharmonic_linewidth_percent_of_frequency": 3.5, "cubic_forces_at_classical_thermal_displacements_percent_of_harmonic": 25, "four_phonon_percent_of_heat_carrying_phonons_scattering": 14, "tunnelling_percent_of_conductivity": 8}, "ground_state": {"method": "r²SCAN+U", "program": "dft", "energy_above_hull_meV_per_atom": 0, "magnetic_order": "antiferromagnetic"}, "notes_on_the_results": {"notes": ["The force constants were fitted to the forces in 46 randomly displaced supercells, without the long-range forces of Born charges, which couldn't be calculated.", "The forces are those of the antiferromagnetic state that was calculated, at 0 K. Its spins or orbitals then have less symmetry than the crystal, so the fit averages the force constants over their domains, and misses the harmonic forces by 4.9%. Heat that the spins carry is left out, and so is their scattering of phonons. That scattering would lower the lattice's part, above all where the spins are disordered. In our test at 300 K, MnF₂, MnO and MnTe, and NiO and Fe₂O₃ with a U, came out at 0.7 to 1.4 times their measured conductivities, but Cr₂O₃ at 3.4 times.", "The conductivity would be 16% higher without four-phonon scattering, and unchanged in the relaxation-time approximation.", "Our own correction for the longest sound waves, which phono3py's mesh samples poorly, gives 8% of the conductivity.", "The grains' walls are taken to scatter every phonon. The conductivity in grains includes 0.32 W/(m K) of tunnelling, which was calculated again with the walls' scattering added to the modes' widths.", "Tunnelling isn't calculated again for the mean values without four-phonon scattering and with one isotope of each element, but is held at 0.31 W/(m K).", "By the fitted force constants, the lowest optical mode at Γ is 127 cm⁻¹, with 56% of its kinetic energy on Rb, 29% on Co and 14% on F; and the lowest mode of the waves that double the cell, at X, is 90 cm⁻¹, moving the atoms mostly across the wavevector, with 96% of its kinetic energy on Rb. A mode can be low because its atoms are heavy, so these shares needn't show which atom is held most loosely.", "A separate calculation of its harmonic spectrum, by frozen waves, found no imaginary mode at its own wavevectors."]}, "run_times": {"this_property": ["Drawing of randomly displaced supercells: 1 s on 4 vCPUs (AMD EPYC).", "r²SCAN+U single point, 48 runs (spin-polarised): from 19 s (30 atoms, 12 k-points) to 1.7 min (40 atoms, 9 k-points) on 16 vCPUs (AMD EPYC), summing to 26 min.", "r²SCAN+U single point, 2 runs (30 atoms, 9 k-points, spin-polarised): 39 to 41 s each on 4 vCPUs (AMD EPYC).", "PBEsol+U single point (10 atoms, 4×4×4 k-mesh, spin-polarised): 11 s on 4 vCPUs (AMD EPYC).", "PBEsol+U search for the lowest filling of the orbitals, 3 runs (10 atoms, 16 k-points, spin-polarised, light settings): 6 to 41 s each on 4 vCPUs (AMD EPYC), summing to 67 s.", "PBEsol+U single point, 7 runs (10 atoms, spin-polarised): from 8 s to 20 s (both of those: 4×4×4 k-mesh) on 4 vCPUs (AMD EPYC), summing to 82 s.", "PBEsol+U relaxation (10 atoms, 4×4×4 k-mesh, spin-polarised, 6 steps): 27 s on 4 vCPUs (AMD EPYC).", "PBEsol+U relaxation, 2 runs (10 atoms, spin-polarised): 12 s (4×4×4 k-mesh, 4 steps) and 13 s (300 k-points, 2 steps) on 16 vCPUs (AMD EPYC).", "PBEsol+U single point with band energies, 2 runs (10 atoms, 300 k-points, spin-polarised): 10 s (bands at 43 k-points) and 12 s (bands at 134 k-points) on 16 vCPUs (AMD EPYC).", "PBEsol+U single point with band energies (10 atoms, 300 k-points, bands at 11 k-points, spin-polarised): 26 s on 4 vCPUs (AMD EPYC).", "PBEsol+U DFPT permittivity and Born charges with their ground state (10 atoms, 4×4×4 k-mesh, spin-polarised): 41 s on 16 vCPUs (AMD EPYC).", "phono3py and FourPhonon, phonon Boltzmann transport with three-phonon scattering and randomly sampled four-phonon processes, after a fit of force constants to given forces (5 atoms, 2,197 three-phonon q-points): 82 s on 16 vCPUs (AMD EPYC).", "Together these used 8.0 vCPU-hours."]}}